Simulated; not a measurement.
{"formula": "Li2Pb2US6", "space_group": "C2/m", "property": "band gap", "method": {"name": "HSE06, without phonons or spin–orbit coupling, but for the values that name the coupling", "program": "dft", "known_error": "In our three tests on gaps that end in an empty f level, HSE06 without spin–orbit coupling lay 0 to 1.1 eV above the measured optical gap."}, "notes": ["HSE06's band edges were sought on its k-mesh, at points where the ground state's bands lie at or near their edges, and where its own levels pointed to a narrower gap. So a place that symmetry doesn't fix is usually taken from those bands, and is only rough.", "The change that spin–orbit coupling makes to the gap is from HSE06 made self-consistent with it.", "Coordinates of k are in the reciprocal axes of the conventional cell."], "values": {"band_gap_eV": 2.0, "gap_type": "indirect", "valence_top_at": "near k = (0.02, 0, 0.36)", "conduction_bottom_at": "zone-boundary point k = (0.5, 0.5, 0)", "least_direct_gap_eV": 2.03, "least_direct_gap_at": "zone-boundary point k = (0.5, 0.5, 0)", "band_gap_with_spin_orbit_eV": 1.8, "gap_type_with_spin_orbit": "direct, or nearly so", "least_direct_gap_with_spin_orbit_eV": 1.8}, "structure": {"cell": {"a": 7.223, "b": 12.135, "c": 6.373, "beta": 107.47}, "sites": [["Li", "4g", 0, 0.1388, 0], ["Pb", "4h", 0, 0.3299, 0.5], ["U", "2c", 0, 0, 0.5], ["S", "4i", 0.2163, 0, 0.2546], ["S", "8j", 0.2109, 0.1516, 0.7441]], "relaxed_in": "r²SCAN+rVV10", "starting_structure": "a calculated one from the Alexandria database"}, "ground_state": {"method": "r²SCAN+rVV10", "program": "dft", "energy_above_hull_meV_per_atom": 60, "band_gap_eV": 1.04, "band_gap_with_spin_orbit_eV": 0.85, "magnetic_order": "none"}, "notes_on_the_results": {"notes": ["The coupling changes the ground state's gap by at most a third, and on average narrows its direct gaps by under a third of the least one, so the bands are taken not to be inverted by it."]}, "run_times": {"this_property": ["HSE06 single point with band energies, 3 runs (11 atoms): from 58 s (36 k-points, bands at 4 k-points) to 2.1 min (80 k-points, bands at 4 k-points) on 16 vCPUs (AMD EPYC), summing to 4.2 min.", "HSE06+SOC single point with band energies (11 atoms, 36 k-points, bands at 4 k-points): 17 min on 16 vCPUs (AMD EPYC).", "Together these used 5.7 vCPU-hours."]}}